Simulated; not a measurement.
{"formula": "NiBi3", "space_group": "Pnma", "property": "dilute substitutional solute", "of": {"solute": "Au"}, "method": {"name": "r²SCAN+rVV10 supercell, relaxed in a fixed cell and corrected for its strain", "program": "dft", "known_error": "In pure non-magnetic metals, plain r²SCAN missed 22 measured heats of solution by 0.13 eV on average and up to 0.5, 32 changes of volume by 0.6 Å³ and up to 3.8, with transition metals' the worst, and 18 bindings with a vacancy by 0.07 eV and up to 0.2, and all three heats at saturation were 0.3 to 0.7 eV too high; no compound was checked."}, "notes": ["One atom of Au took the place of one of Bi or Ni in a supercell of 48 atoms that repeats every 9.8 Å, and the atoms were relaxed in the fixed cell. Each of four unlike sites was calculated.", "An element's sites are numbered in the order in which the structure lists them.", "The values leave out spin–orbit coupling."], "values": {"replaces": "Bi", "site": ["Bi", "4c", 0.3061, 0.25, 0.3873], "heat_of_solution_from_its_element_eV": 0.23, "chemical_potential_of_the_replaced_atom_for_that_heat_from_its_element_eV": 0.0, "heat_of_solution_at_saturation_eV": 0.23, "change_of_volume_Å3_per_solute_atom": -5.4}, "structure": {"cell": {"a": 8.84, "b": 4.139, "c": 11.42}, "sites": [["Ni", "4c", 0.0901, 0.25, 0.0176], ["Bi", "4c", 0.3061, 0.25, 0.3873], ["Bi", "4c", 0.3828, 0.25, 0.083], ["Bi", "4c", 0.4044, 0.25, 0.6736]], "relaxed_in": "r²SCAN+rVV10", "starting_structure": "a calculated one from the Materials Project"}, "ground_state": {"method": "r²SCAN+rVV10", "program": "dft", "energy_above_hull_meV_per_atom": 13, "magnetic_order": "none"}, "notes_on_the_results": {"notes": ["Its heat of solution on Bi1 is 0.23 eV, counted from fcc Au (space group Fm-3m). That is for the growth of the host that favours the solute most, with a chemical potential, counted from the element at 0 K, of 0.00 eV for Bi, in equilibrium with elemental Bi. The heat would be 0.26 eV on Bi2, 0.36 eV on Bi3 and 0.60 eV on Ni, in the growth that favours each. None of the compounds of Au that were calculated would form first in that growth, so the heat at saturation is the same. The higher the heat at saturation, the less dissolves.", "With the Au on Bi1, relaxing moves the nearest atoms: 3 Ni by 0.10 Å outwards. The Au ends 0.09 Å off the site, and as nearest neighbours has 3 Ni at 2.75 to 2.80 Å and 5 Bi at 3.01 to 3.11 Å. By the cell's stress and the host's bulk modulus, each atom of Au would shrink the crystal by 5.4 Å³, or 21% of a mean atom's volume. This state has no moments, and no run started with one on the solute.", "On Bi2 the Au would change the volume by −7.9 Å³, ends 0.50 Å off the site, and has 1 Ni at 2.63 Å and 2 Bi at 2.99 Å. On Bi3 it would change the volume by −4.6 Å³, and has 3 Ni at 2.70 Å and 4 Bi at 2.96 to 3.18 Å. On Ni it would change the volume by +10.1 Å³, and has 2 Ni at 2.79 Å and 7 Bi at 2.82 to 3.09 Å.", "No site between the atoms was calculated. Each cell was relaxed again after the Au had been pushed 0.3 Å off its place, so that no symmetry could hold it. That gained no more than 0.02 eV. A lower form may still have been missed. Zero-point motion and the entropy of vibrations are left out."]}, "run_times": {"this_property": ["Choice of a supercell: 3 s on 16 vCPUs (AMD EPYC).", "r²SCAN+rVV10 single point (16 atoms, 360 k-points): 61 s on 16 vCPUs (AMD EPYC).", "r²SCAN+rVV10 single point, 14 runs: from 68 s (48 atoms, 18 k-points, spin-polarised) to 11 min (48 atoms, 120 k-points) on 16 vCPUs, summing to 47 min.", "r²SCAN+rVV10 relaxation in a fixed cell, 12 runs (48 atoms, 18 k-points): from 82 s (6 steps) to 3.2 min (9 steps) on 16 vCPUs, summing to 24 min.", "Together these used 19 vCPU-hours.", "Its runs, timed or not, include those on the perfect crystal, but not any shared ones behind its elements' energies and its competing phases."]}}